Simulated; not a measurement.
{"formula": "Ta", "space_group": "Im-3m", "property": "Bader charges", "method": {"name": "r²SCAN, with Bader's analysis of the density", "program": "our DFT code", "known_error": "In our tests on over 100 crystals, our DFT code's and VASP's mean charges of an element differed by 0.01 e in the median, and by about 0.3 e at most, in perchlorates, where our DFT code's match a calculation with all the electrons."}, "notes": ["A Bader charge is not an oxidation state: in a salt it's usually smaller, and in an alloy it also counts how the atoms share the space.", "Our own script averages the atoms' charges, and gives any maximum of the density on a bond between two like atoms of a non-metal or metalloid to those atoms.", "Electrons between the atoms, as in an electride, count as an atom's unless the density has a maximum there.", "The values leave out spin–orbit coupling.", "The remaining notes are on the crystal's structure and ground state.", "A real form can lie above another if it is made at high pressure or temperature. DFT can also misrank two forms, as r²SCAN puts rutile above anatase, and hcp Co above bcc."], "caution": "The crystal's structure or ground state is in some doubt; see the notes after the results.", "values": {"mean_charges_e": {"Ta": 0.0}, "mean_basin_volumes_Å3": {"Ta": 18.1}}, "structure": {"cell": {"a": 3.305}, "sites": [["Ta", "2a", 0, 0, 0]], "relaxed_in": "r²SCAN", "starting_structure": "a measured one from the Crystallography Open Database"}, "ground_state": {"method": "r²SCAN", "program": "our DFT code", "energy_above_hull_meV_per_atom": 9, "magnetic_order": "none"}, "notes_on_the_results": {"notes": ["The remaining notes are on the crystal's structure and ground state.", "The crystal lies 9 meV per atom above another structure of this formula, a measured one (COD 2105715) in space group P-42_1m."]}, "run_times": {"this_property": ["Our DFT code, r²SCAN single point with Bader charges (1 atom, 23×23×23 k-mesh): 4 s on 4 vCPUs (AMD EPYC)."]}}